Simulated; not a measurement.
{"formula": "HgIn2Te4", "space_group": "I-42m", "property": "relaxed structure and ground state", "method": {"name": "vdW-DF3-opt2", "program": "VASP 6.6.1", "in_general": "The crystal is relaxed with density functional theory in VASP, a plane-wave PAW code, using vdW-DF3-opt2, a nonlocal van der Waals functional, with spin. DFT starts from a learned potential's guess (PET-MAD or PET-OMat) where that lies near the starting structure, and from the starting structure too where the guess goes far. A few collinear magnetic orders are tried wherever a moment survives, and the relaxation keeps the starting symmetry unless such an order lowers it. All this is at 0 K, for perfectly ordered crystals, without zero-point energy, spin–orbit coupling or a Hubbard U. VASP gives the energies, forces and stresses, and our own optimiser moves the atoms and the cell, with the stress corrected for the finite cutoff.", "caveats": ["Spin–orbit coupling, which is left out, may narrow or close this gap. In our tests on 257 tellurides, pooled over methods from PBE and r²SCAN to hybrids and G₀W₀, it took 0.2 eV off the gap in the median, and up to 0.6.", "Two orderings of Hg and In have been reported. This is the one in I-42m, and the one in I-4 is calculated apart."]}, "structure": {"cell": {"a": 6.232, "c": 12.643}, "sites": [["Hg", "2a", 0, 0, 0], ["In", "4d", 0, 0.5, 0.25], ["Te", "8i", 0.2841, 0.2841, 0.1108]], "relaxed_in": "vdW-DF3-opt2", "starting_structure": "a guess, made by ordering Hg and In as in a defect stannite, in the cell of an entry of the Crystallography Open Database", "before_relaxation": {"space_group": "I-42m", "cell": {"a": 6.186, "c": 12.37}, "sites": [["Hg", "2a", 0, 0, 0], ["In", "4d", 0, 0.5, 0.25], ["Te", "8i", 0.273, 0.273, 0.113]]}}, "values": {"volume_Å3_per_atom": 35.07, "density_g_per_cm3": 6.36, "formation_energy_eV_per_atom": -0.239, "band_gap_eV": 0.29, "least_direct_gap_eV": 0.29, "magnetic_order": "none"}, "notes_on_the_results": {"notes": ["Relaxed HgIn₂Te₄: space group I-42m, 7 atoms in the primitive cell, 35.07 Å³ per atom, 6.36 g/cm³", "Neighbours: Hg has 4 Te at 2.87 Å [HgTe₄ tetrahedron, angles 104 to 122°]. In has 4 Te at 2.84 Å [InTe₄ tetrahedron, angles 103 to 113°]. Te has 2 In at 2.84 Å and 1 Hg at 2.87 Å.", "Formation energy: −0.239 eV per atom, from bcc Hg (space group Im-3m; vdW-DF3-opt2 puts this form 17 meV per atom lower than α-Hg), tetragonal In (space group I4/mmm) and trigonal Te (space group P3_121).", "Magnetism: no moments survive from a start with parallel spins.", "Band gap (vdW-DF3-opt2): 0.29 eV, direct, at Γ. Spin–orbit coupling, which is left out, may narrow or close this gap. In our tests on 257 tellurides, pooled over methods from PBE and r²SCAN to hybrids and G₀W₀, it took 0.2 eV off the gap in the median, and up to 0.6."]}, "run_times": {"this_calculation": ["The learned potential PET-MAD, first guess at the structure, which DFT may not use (7 atoms): 16 s on 4 vCPUs (AMD EPYC).", "VASP, vdW-DF3-opt2 single point, 2 runs (7 atoms): 22 s (16 k-points, spin-polarised, light settings) and 52 s (128 k-points) on 16 vCPUs (AMD EPYC).", "The learned potential PET-OMat, finite-difference Hessian to precondition DFT's relaxation, 2 runs (7 atoms): 9 to 11 s each on 4 vCPUs (AMD EPYC).", "VASP, vdW-DF3-opt2 relaxation, 2 runs (7 atoms): 86 s (36 k-points, 4 steps) and 1.9 min (75 k-points, 3 steps) on 16 vCPUs (AMD EPYC).", "VASP, vdW-DF3-opt2 single point with band energies (7 atoms, 75 k-points, bands at 96 k-points): 98 s on 16 vCPUs (AMD EPYC).", "Together these used 1.7 vCPU-hours."]}}